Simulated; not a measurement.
{"formula": "Er2Ge2O7", "space_group": "P4_12_12", "property": "point defect", "of": {"defect": "interstitial Er"}, "method": {"name": "HSE06 supercell at one k-point, with the atoms held where r²SCAN left them after a search in PBEsol, and corrected for its size, with the 4f electrons of Er held in the core, as many as Er³⁺ has", "program": "VASP 6.6.1, with our DFT code for the band gap and the permittivities, and pydefect 0.10.1 for the correction", "known_error": "This sort of defect wasn't checked systematically, but donors' levels deeper than 0.1 eV were 0.3 eV from measured ones on average, and anion vacancies' 0.5 eV; any level at which the 4f shell of Er gains or loses an electron is missing, and so is any charge that needs one."}, "notes": ["Charges from +3 to +1 were calculated, in a supercell of 88 atoms whose images lie 9.6 Å apart. There, at one mean-value k-point, away from Γ, VASP relaxed nine defect structures with PBEsol, and then, with r²SCAN, the best at each charge that the defect held. A relaxation stops, often at its first step in the second functional, once it is predicted to gain under 4 meV more in the first or 8 meV in the second, and that gain is counted. One that runs out of steps may have up to 50 meV left. The size correction (after Kumagai and Oba) uses a static permittivity of 10.1 to 11.7 by axis.", "Only its likeliest places were calculated, so a lower one may have been missed. Only the nearest neighbours are listed, so longer bonds may be left out.", "The remaining notes are on the crystal's structure and ground state.", "A real form can lie above another if it is made at high pressure or temperature. DFT can also misrank two forms, as r²SCAN puts rutile above anatase, and hcp Co above bcc.", "Er is calculated as trivalent, with its 4f electrons held in the core, so their moment and levels are left out. Its PAW file is pslibrary's, regenerated with an added f projector that was set by agreement with VASP.", "The gap in r²SCAN is usually too narrow, but the 4f levels that are left out, above all Pr's and Tb's, can really lie inside a wide gap, and make the real one narrower still."], "caution": "Some of these results are doubtful; see the notes after them.", "structure": {"cell": {"a": 6.754, "c": 12.304}, "sites": [["Er", "8b", 0.1265, 0.3546, 0.1145], ["Ge", "8b", 0.1005, 0.151, 0.6315], ["O", "4a", 0.8041, 0.8041, 0], ["O", "8b", 0.0342, 0.0778, 0.872], ["O", "8b", 0.0645, 0.6623, 0.179], ["O", "8b", 0.1432, 0.3192, 0.2942]], "relaxed_in": "r²SCAN", "starting_structure": "a measured one from the Crystallography Open Database"}, "values": {"host_band_gap_eV": 5.77, "stable_charges": null, "transition_levels": [{"charges": "+3/+1", "above_valence_band_eV": 3.55, "below_conduction_band_eV": 2.23}, {"charges": "+1/0", "above_valence_band_eV": null, "below_conduction_band_eV": null}]}, "ground_state": {"method": "r²SCAN", "program": "our DFT code", "energy_above_hull_meV_per_atom": 16, "magnetic_order_without_4f_moments": "none"}, "notes_on_the_results": {"notes": ["VASP then ran HSE06 on four of the defect's structures and on the perfect cell, with the atoms held. Those are the states that were stable in r²SCAN or might become so, and the hybrid hasn't tested any other charge. The valence-band top is the perfect cell's highest level, moved by r²SCAN's step from its k-point to the true top, and the gap of 5.8 eV is HSE06's by our DFT code. The 4f electrons of Er are held in the core, so any band edge, level or trapping that they would bring is left out.", "The study in r²SCAN has these doubts. A separate search, for the crystal's doping limits, found this defect lower, with a formation energy at the valence-band top of −6.42 eV at a charge of +4. So which charges are stable isn't settled, nor is any level or energy that this undercuts. No charge more negative than +1 was calculated. The defect may rearrange again to take more carriers, so which of those are stable isn't known. The hybrid ran only on its structures, so a level beside a charge of +4 and 0 isn't settled here either.", "As the Fermi level rises through the gap, the defect's charge seems to go from +3 to +1, then 0. (+3/+1) lies 3.55 eV above the valence-band top and 2.23 eV below the conduction-band bottom. It takes more than one electron at once (negative U), and there the charge +2 lies 0.61 eV higher. (+1/0) is shallow: no supercell had that charge, and a hydrogen-like model with a calculated band mass of 0.43 free-electron masses binds it by roughly 0.053 eV. No negative state was found to be stable in the gap.", "Counting from the valence-band top, the study from r²SCAN's energies, in the same gap, has (+3/+1) at 3.45 eV; (+1/0) shallow, about 0.053 eV from the conduction-band bottom by a hydrogen-like model. Not all of that study's levels are settled.", "At a charge of +3, it has 7 O at 2.16 to 2.61 Å, and one O atom has moved 1.2 Å away from it. At a charge of +1, it has 6 O at 2.14 to 2.48 Å, and 2 O atoms have moved 1.1 to 1.2 Å off their sites.", "No run was made at a charge of 0, so a deeper state there isn't ruled out. No run was made at a negative charge, since the search stops where PBEsol shows no level of the defect's own for more electrons, so such a state isn't ruled out.", "HSE06 often makes so wide a gap too narrow, by a few tenths of an eV or, in the widest, by over 2 eV, so levels may lie further from one edge or both than is given, and one just inside the true gap may be missed.", "The remaining notes are on the crystal's structure and ground state.", "The crystal lies 16 meV per atom above another structure of this formula, one built by analogy with a form of Ho₂Ge₂O₇, in space group Fd-3m."]}, "run_times": {"this_property": ["Our DFT code, r²SCAN single point (44 atoms, 16 k-points): 27 s on 4 vCPUs (Intel Xeon).", "Our DFT code, HSE06 single point (44 atoms, 8 k-points): 1.7 min on 16 vCPUs (Intel Xeon).", "Our DFT code, r²SCAN single point with band energies (44 atoms, 75 k-points, bands at 4 k-points): 20 s on 16 vCPUs (Intel Xeon).", "Our DFT code, r²SCAN DFPT Γ-point phonons, permittivity and Born charges with their ground state (44 atoms, 16 k-points, 72-point k-mesh for the field's response in a reduced basis): 38 min on 16 vCPUs (Intel Xeon).", "pydefect, finite-size charge corrections, 24 runs: 2 to 4 s each on 4 vCPUs (AMD EPYC), summing to 62 s.", "Its runs, timed or not, include those on the perfect crystal, and the semilocal search for the defect's structures."]}}